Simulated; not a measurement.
{"formula": "YPdF6", "space_group": "P-1", "property": "relaxed structure and formation energy", "method": {"name": "r²SCAN", "program": "dft", "known_error": "On oxides and halides in our tests, it missed measured formation enthalpies by 0.07 eV per atom and volumes by 1% on average. Its competing phases and elements may have used any of our builds. Put on one zero, their energies agreed within 0.13 meV per atom in nine of ten, but about one magnetic run in fifty ended in another state."}, "notes": ["A learned potential took the relaxation's first steps, and DFT finished it. No distortion of lower symmetry was looked for, except any that an order of spins or orbitals brings, so the crystal may be unstable against one.", "The hull is built from a list of measured and predicted phases of these elements, in the same method. Most of those were relaxed by a learned potential and then loosely by DFT, which in a few left the potential's cell as it was.", "In our tests the cohesive energies of 22 transition metals missed by 0.4 eV per atom on average, and a compound carries its elements' errors in proportion.", "A label such as F1 counts that element's sites, in the structure's order.", "The formation energy is relative to hcp Y (ferromagnetic in r²SCAN, unlike the real metal; the moments lower that metal by about 40 meV per Y atom), fcc Pd (ferromagnetic in r²SCAN, unlike the real metal; the moments lower that metal by about 10 meV per Pd atom) and F₂ molecules.", "Our list of phases has no other structure of this formula, so none was compared.", "Its gap is called direct or indirect in the zone of the magnetic cell, which is twice as large as the crystal's primitive cell and folds its bands.", "r²SCAN can choose the wrong magnetic order, or give one to a crystal that really has none."], "caution": "Some of these results are doubtful; see the notes after them.", "values": {"formation_energy_eV_per_atom": -2.876, "energy_above_hull_meV_per_atom": 108, "cohesive_energy_eV_per_atom": 4.56, "band_gap_eV": 1.02, "gap_is_direct": true, "least_direct_gap_eV": 1.02, "density_g_per_cm3": 4.33, "volume_Å3_per_atom": 14.83, "magnetic_order": "antiferromagnetic", "kind_of_order_is_decided_in_this_method": true, "net_moment_μB_per_formula_unit": 0.0, "dimensions_of_bonding": 3, "is_polar": false, "nearest_neighbours_Å": {"Pd–F": 1.96, "Y–F": 2.14}, "neighbours": {"Y": "6 F (2 at 2.14 and 4 at 2.21 Å) [YF₆ octahedron, angles 87 to 93°]", "Pd": "6 F (4 at 1.96 and 2 at 2.16 Å)", "F1": "1 Pd at 1.96 Å and 1 Y at 2.21 Å", "F2": "1 Pd at 1.96 Å and 1 Y at 2.21 Å", "F3": "1 Y at 2.14 Å and 1 Pd at 2.16 Å"}, "shortest_distances_of_other_pairs_Å": {"Y–Pd": 3.88}, "lowest_mixture_of_other_formulas": [{"formula": "PdF3", "space_group": "R-3", "share_of_atoms": 0.5, "formation_energy_eV_per_atom": -1.483, "structure_is_from": "our own calculations"}, {"formula": "YF3", "space_group": "Pnma", "share_of_atoms": 0.5, "formation_energy_eV_per_atom": -4.486, "structure_is_from": "the Materials Project"}], "energy_above_that_mixture_meV_per_atom": 108}, "structure": {"cell": {"a": 5.112, "b": 5.278, "c": 5.704, "alpha": 90.11, "beta": 115.66, "gamma": 117.79}, "sites": [["Y", "1a", 0, 0, 0], ["Pd", "1g", 0, 0.5, 0.5], ["F", "2i", 0.141, 0.4034, 0.2605], ["F", "2i", 0.1497, 0.2711, 0.7364], ["F", "2i", 0.4885, 0.8925, 0.7518]], "relaxed_in": "r²SCAN", "before_relaxation": {"source": "a calculated one from the Alexandria database", "space_group": "R-3", "cell": {"a": 5.444, "c": 14.967}, "sites": [["Y", "3a", 0, 0, 0], ["Pd", "3b", 0, 0, 0.5], ["F", "18f", 0.0155, 0.3796, 0.2476]]}}, "notes_on_the_results": {"notes": ["The crystal's relaxation began in space group R-3 with 8 atoms in the primitive cell, and didn't keep that symmetry.", "Through its 6 F, Y shares corners with 6 Pd. Through its 6 F, Pd shares corners with 6 Y.", "The starting structure's symmetry leaves electrons in a partly filled degenerate level, so strains that split it were tried too, and led to this state.", "Without a U, the gap in r²SCAN of a compound with moments on an open d shell can be several times too narrow."]}, "run_times": {"relaxation_and_ground_state": ["The learned potential PET-MAD, first guess at the structure, which DFT may not use (8 atoms): 13 s on 4 vCPUs (AMD EPYC).", "r²SCAN single point, 8 runs (8 atoms): from 6 s (245 k-points, light settings) to 16 s (400 k-points, spin-polarised, light settings) on 4 vCPUs (AMD EPYC), summing to 93 s.", "r²SCAN single point, 16 runs (spin-polarised): from 6 s (8 atoms, 8×8×8 k-mesh, light settings) to 55 s (32 atoms, 128 k-points, light settings) on 16 vCPUs (AMD EPYC), summing to 3.5 min.", "r²SCAN relaxation, 2 runs (8 atoms, 7×7×7 k-mesh, spin-polarised): 12 s (7 steps) and 58 s (19 steps) on 16 vCPUs (AMD EPYC).", "r²SCAN single point with band energies, 3 runs (16 atoms, 168 k-points, spin-polarised): from 18 s (bands at 30 k-points) to 28 s (bands at 146 k-points) on 16 vCPUs (AMD EPYC), summing to 70 s.", "Together these used 1.7 vCPU-hours."]}}